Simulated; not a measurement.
{"formula": "Hg2CdTe3", "space_group": "Cc", "property": "spin–orbit splittings at the band edges", "method": {"name": "r²SCAN with spin–orbit coupling", "program": "dft", "known_error": "In our tests on 11 semiconductors with no atom heavier than tellurium, r²SCAN's split-off energies were typically 5% under the measured ones (in Carrier and Wei, arXiv:cond-mat/0403409), while its gaps are usually too narrow, and its spin splittings have had only one test against measurement (Sakano et al., arXiv:1205.3005)."}, "notes": ["The bands, and so the gap, were made self-consistent with spin–orbit coupling, with no atom moved."], "caution": "The crystal's structure or ground state is in some doubt; see the notes after the results.", "structure": {"cell": {"a": 7.987, "b": 13.836, "c": 7.992, "beta": 109.48}, "sites": [["Hg", "4a", 0, 0.0832, 0], ["Hg", "4a", 0.0005, 0.25, 0.5005], ["Cd", "4a", -0.0003, 0.4166, 0.9997], ["Te", "4a", 0.3745, 0.4165, 0.1249], ["Te", "4a", 0.3755, 0.0829, 0.1256], ["Te", "4a", 0.3757, 0.2498, 0.6253]], "relaxed_in": "r²SCAN+rVV10", "starting_structure": "a calculated one from the Alexandria database"}, "values": {"r²SCAN_gap_without_the_coupling_eV": 0.09, "r²SCAN_gap_with_the_coupling_eV": 0.0}, "ground_state": {"method": "r²SCAN+rVV10", "program": "dft", "energy_above_hull_meV_per_atom": 4, "magnetic_order": "none"}, "notes_on_the_results": {"notes": ["With the coupling any gap is under 0.05 eV in this functional, so there are no band edges to tell of.", "HSE06 with the coupling keeps a gap, of 0.17 eV.", "The remaining notes are on the crystal's structure and ground state.", "In r²SCAN+rVV10, a gap as narrow as this crystal's is often half the real one, or less."]}, "run_times": {"this_property": ["r²SCAN single point (12 atoms, 3×3×3 k-mesh): 18 s on 4 vCPUs (AMD EPYC).", "r²SCAN single point (12 atoms, 240 k-points): 31 s on 16 vCPUs (AMD EPYC).", "r²SCAN single point with band energies, 3 runs (12 atoms, 5×5×5 k-mesh): from 20 s (bands at 5 k-points) to 43 s (bands at 193 k-points) on 16 vCPUs (AMD EPYC), summing to 84 s.", "r²SCAN+SOC single point with band energies (12 atoms, 80 k-points, with a search for the band edges over many further k-points): 2.1 min on 16 vCPUs (AMD EPYC).", "Together these used 65 vCPU-minutes."]}}